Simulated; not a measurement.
{"material": "amorphous Ti₈₂La₁₈ oxide", "family": "amorphous high-κ oxides", "design": {"base": "Ti", "second": "La", "second_percent": 18, "third": null, "third_percent": 0, "fourth": null, "fourth_percent": 0, "nitrogen": 0}, "nominal_atomic_percent": {"La": 6.19, "O": 65.64, "Ti": 28.18}, "method": "One cell of this glass, which learned potentials quenched from the melt and DFT then relaxed. One cell's values scatter about the glass's. Springs kept the hot anions from pairing. So fast a quench leaves more disorder than a real glass has, and the composition may really crystallise or unmix. VASP then calculated the cells in r²SCAN+rVV10 at one k-point, without spin. A learned potential proposes how the ions follow a strain or a field, and directions in which it slides are pinned. That can leave one cell's modulus a fifth too high. The moduli are Voigt's averages, an upper bound. Neighbours are counted within 1.32 times the cation's usual distance to its three nearest anions, and their means are over the cations. The mean bond length averages each kind of bond's median. The formation energy is from the elements' crystals and molecules, with no correction. The electrons' responses are plain r²SCAN's. The spectrum is of independent electrons on a finer mesh, with the empty bands raised by HSE06's shift. Tauc's line is fitted where α is 30,000 to 200,000 per cm, and no gap is given where it ends well below the cells' lowest transitions. The index is at 633 nm, from ε∞ in a finite field, with that spectrum's dispersion.", "check_against_measurements": {"summary": "Against measurements on dense films and bulk glasses of oxides and oxynitrides, this method's mean error, and its root-mean-square error in a change, were: density 1% low and 5% (45 cases); Young's modulus 18% low and 21% (29 cases); index 1% high and 3% (34 cases); dielectric constant κ 3% low and 37% (76 cases); Tauc gap 13% low and 23% (31 cases, and 1 with no value). Over amorphous materials of all sorts, they were 1% high and 2% for 50 bond lengths, and 1% high and 13% for 53 coordination numbers. No formation energy or thermal conductivity was compared.", "properties": {"density": {"bar": "met", "least_change_taken_as_resolved": "12%"}, "Young's modulus": {"bar": "missed, with an error in a change of 21% (23% among films), against a bar of 11% and 64% for predicting no change", "least_change_taken_as_resolved": "26%"}, "refractive index": {"bar": "missed, with an error in a change of 4.1% among films, against a bar of 3.5% and 19% for predicting no change", "least_change_taken_as_resolved": "7%"}, "dielectric constant κ": {"bar": "missed, with an error in a change of 37% (45% among films), against a bar of 15% and 90% for predicting no change", "least_change_taken_as_resolved": "57%"}, "Tauc gap": {"bar": "missed, with an error in a change of 23%, against a bar of 9% and 39% for predicting no change", "least_change_taken_as_resolved": "26%"}, "mean bond length": {"bar": "missed, with an error in a change of 2.7% among films, against a bar of 2% and 22% for predicting no change", "least_change_taken_as_resolved": "4%"}, "mean coordination number": {"bar": "missed, with an error in a change of 13% (15% among films), against a bar of 10% and 69% for predicting no change", "least_change_taken_as_resolved": "17%"}}}, "atoms_in_the_cell": {"La": 6, "O": 65, "Ti": 28}, "density_g_per_cm3": 4.656, "youngs_modulus_gpa": 134.05, "mean_coordination": 6.324, "mean_bond_length_angstrom": 2.103, "formation_energy_ev_per_atom": -3.427, "bulk_modulus_gpa": 104.447, "shear_modulus_gpa": 52.115, "failures": [], "structure_from_the_learned_potential": {"cubic_cell_side_angstrom": 10.468, "positions_angstrom": {"La": [[2.322, 0.103, 4.753], [6.597, 0.323, 6.588], [5.792, 0.22, 2.897], [5.86, 8.975, 9.849], [4.947, 2.688, 9.669], [2.117, 4.846, 0.932]], "O": [[10.36, 0.267, 5.154], [3.89, 4.827, 9.661], [2.092, 7.171, 5.271], [1.046, 0.914, 2.504], [9.248, 2.589, 10.191], [8.458, 2.149, 6.906], [0.45, 5.837, 7.378], [7.049, 2.946, 8.785], [7.815, 4.728, 2.751], [8.419, 7.634, 8.647], [5.921, 5.046, 7.353], [3.34, 10.386, 2.597], [2.761, 6.924, 8.059], [1.297, 2.44, 0.615], [4.86, 9.536, 4.985], [0.925, 3.303, 8.523], [4.514, 6.647, 5.874], [2.33, 3.37, 3.076], [4.431, 4.287, 4.659], [8.327, 5.064, 8.095], [7.747, 1.374, 4.587], [3.935, 7.44, 3.438], [0.418, 8.279, 8.558], [1.05, 6.371, 9.973], [0.484, 3.054, 5.851], [6.216, 8.391, 6.996], [9.334, 9.778, 2.985], [10.029, 5.445, 4.52], [5.589, 6.855, 8.93], [3.301, 4.108, 7.29], [10.042, 0.448, 0.5], [9.813, 2.695, 3.76], [9.266, 5.46, 10.348], [9.776, 8.191, 0.944], [6.444, 6.563, 3.707], [1.673, 5.888, 3.095], [6.246, 1.151, 0.396], [7.922, 10.356, 9.111], [7.638, 6.698, 5.92], [2.262, 9.399, 6.88], [6.021, 2.648, 2.928], [3.505, 9.025, 9.186], [8.663, 9.656, 6.654], [0.091, 4.075, 2.03], [3.087, 7.158, 0.726], [0.062, 0.497, 8.252], [7.025, 7.078, 1.149], [7.518, 9.727, 1.263], [1.9, 9.446, 0.692], [7.736, 4.051, 5.179], [2.063, 4.737, 5.262], [2.506, 1.079, 9.563], [4.069, 1.802, 4.382], [1.313, 8.601, 3.092], [3.073, 1.433, 6.714], [5.705, 2.572, 6.603], [6.664, 4.394, 0.421], [4.988, 0.447, 8.385], [3.865, 2.151, 1.324], [9.093, 7.433, 3.559], [10.406, 8.082, 5.63], [4.561, 4.905, 2.126], [8.333, 1.927, 1.94], [7.262, 9.122, 4.467], [4.936, 8.972, 1.454]], "Ti": [[7.286, 3.695, 7.07], [0.223, 9.654, 1.759], [7.685, 2.896, 3.495], [8.004, 0.895, 0.313], [0.481, 1.834, 9.413], [2.133, 7.94, 9.86], [1.381, 4.274, 6.985], [9.118, 9.186, 4.789], [8.081, 5.798, 4.401], [0.615, 7.076, 4.014], [10.223, 2.3, 1.823], [3.315, 8.477, 2.078], [2.484, 0.966, 1.164], [8.308, 8.181, 1.936], [3.486, 6.001, 4.554], [7.025, 6.7, 7.679], [4.244, 5.731, 8.176], [5.77, 7.963, 5.184], [6.34, 5.557, 1.95], [8.137, 4.119, 9.872], [4.074, 2.881, 5.973], [9.359, 9.527, 8.278], [4.158, 3.265, 3.069], [0.76, 4.115, 3.965], [9.931, 6.408, 8.95], [3.21, 0.103, 8.144], [1.47, 7.75, 6.9], [9.545, 1.837, 5.473]]}}, "structure_relaxed_by_dft": {"cubic_cell_side_angstrom": 10.465, "positions_angstrom": {"La": [[2.327, 0.125, 4.755], [6.6, 0.315, 6.594], [5.793, 0.224, 2.9], [5.869, 8.978, 9.85], [4.961, 2.685, 9.66], [2.123, 4.847, 0.929]], "O": [[10.355, 0.275, 5.135], [3.891, 4.828, 9.649], [2.089, 7.188, 5.26], [1.029, 0.901, 2.487], [9.265, 2.592, 10.205], [8.469, 2.15, 6.908], [0.439, 5.834, 7.367], [7.079, 2.931, 8.799], [7.813, 4.734, 2.757], [8.411, 7.633, 8.635], [5.936, 5.037, 7.373], [3.335, 10.385, 2.6], [2.75, 6.923, 8.056], [1.291, 2.44, 0.615], [4.857, 9.551, 4.996], [0.907, 3.311, 8.516], [4.517, 6.643, 5.895], [2.317, 3.321, 3.111], [4.405, 4.284, 4.658], [8.335, 5.058, 8.099], [7.748, 1.371, 4.583], [3.938, 7.447, 3.455], [0.411, 8.267, 8.547], [1.048, 6.358, 9.958], [0.53, 3.032, 5.828], [6.221, 8.392, 6.981], [9.34, 9.756, 2.985], [10.028, 5.449, 4.521], [5.57, 6.875, 8.9], [3.307, 4.114, 7.27], [10.024, 0.436, 0.487], [9.805, 2.698, 3.755], [9.254, 5.47, 10.354], [9.767, 8.183, 0.936], [6.44, 6.566, 3.693], [1.68, 5.866, 3.108], [6.236, 1.126, 0.409], [7.911, 10.361, 9.097], [7.619, 6.679, 5.914], [2.267, 9.398, 6.87], [6.019, 2.656, 2.922], [3.49, 9.023, 9.193], [8.673, 9.652, 6.651], [0.085, 4.088, 2.03], [3.068, 7.157, 0.739], [0.074, 0.49, 8.25], [7.015, 7.07, 1.13], [7.529, 9.723, 1.26], [1.899, 9.447, 0.689], [7.752, 4.042, 5.186], [2.052, 4.761, 5.266], [2.5, 1.074, 9.571], [4.102, 1.796, 4.387], [1.315, 8.575, 3.061], [3.072, 1.443, 6.727], [5.714, 2.574, 6.629], [6.651, 4.391, 0.429], [4.982, 0.446, 8.386], [3.857, 2.173, 1.319], [9.083, 7.421, 3.558], [10.402, 8.083, 5.615], [4.54, 4.905, 2.134], [8.323, 1.942, 1.928], [7.252, 9.112, 4.452], [4.937, 8.966, 1.459]], "Ti": [[7.312, 3.688, 7.078], [0.219, 9.646, 1.748], [7.686, 2.899, 3.499], [8.0, 0.899, 0.303], [0.487, 1.834, 9.409], [2.119, 7.932, 9.861], [1.392, 4.277, 6.977], [9.104, 9.18, 4.789], [8.093, 5.798, 4.39], [0.609, 7.074, 4.016], [10.214, 2.312, 1.824], [3.314, 8.478, 2.079], [2.479, 0.974, 1.166], [8.299, 8.172, 1.933], [3.478, 6.008, 4.563], [7.021, 6.693, 7.671], [4.249, 5.734, 8.163], [5.747, 7.966, 5.183], [6.325, 5.571, 1.959], [8.134, 4.121, 9.896], [4.088, 2.871, 5.977], [9.358, 9.529, 8.28], [4.161, 3.263, 3.062], [0.77, 4.111, 3.955], [9.915, 6.397, 8.936], [3.207, 0.095, 8.147], [1.476, 7.752, 6.903], [9.557, 1.845, 5.47]]}}, "run_times": ["melt and quench on the learned potential PET-MAD-S 1.6, 6 runs (99 atoms): 5,981 to 8,918 s each on 4 vCPUs (AMD EPYC, Intel Xeon).", "r²SCAN+rVV10 relaxation in VASP, 6 runs (99 atoms): 430 to 1,816 s each on 16 vCPUs (AMD EPYC, Intel Xeon).", "r²SCAN response to a field in VASP, 4 runs (99 atoms): 1,876 to 2,862 s each on 16 vCPUs (AMD EPYC, Intel Xeon).", "r²SCAN+rVV10 force constants in VASP, 4 runs (99 atoms): 866 to 1,878 s each on 16 vCPUs (AMD EPYC, Intel Xeon).", "r²SCAN+rVV10 elastic constants in VASP, 6 runs (99 atoms): 1,166 to 3,799 s each on 16 vCPUs (AMD EPYC).", "HSE06 levels in VASP, 4 runs (99 atoms): 238 to 409 s each on 16 vCPUs (AMD EPYC, Intel Xeon).", "r²SCAN optical spectrum in VASP, 4 runs (99 atoms): 798 to 1,253 s each on 16 vCPUs (AMD EPYC, Intel Xeon)."]}